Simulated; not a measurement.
{"formula": "FeIr5", "space_group": "Cm", "property": "Mössbauer parameters", "of": {"nucleus": "193Ir"}, "method": {"name": "r²SCAN", "program": "dft", "known_error": "These runs use the DFT code's usual PAW data, as the ground state did."}, "notes": ["The hyperfine field rests on the calculated magnetic order, leaves out its orbital and dipolar parts, which can be as large, and isn't given as a value. It has hardly been tested at this nucleus, and may be several times off.", "Spin–orbit coupling is left out, which can move the gradients at and beside Ir. In our tests it moved some heavy elements' by next to nothing, and Bi's in Bi₂Se₃ by over half.", "The gradients are those of the magnetic state, whose order, uneven filling of the orbitals or slight distortion can give a site a gradient or an asymmetry that the structure's symmetry forbids.", "Where the asymmetry is near 1, the signs and Vzz's axis say little.", "The remaining notes are on the crystal's structure and ground state.", "r²SCAN puts the magnetic metals Cr, Fe and Co too low in energy beside many of their compounds, so one that has been made can seem unstable, most of all where that element is among its competing phases.", "r²SCAN can give a metal moments that are too large, or that the real one lacks, and can choose the wrong order."], "caution": "Some of these results are doubtful; see the notes after them.", "values": {"sites": {"Ir1": {"isomer_shift_mm_per_s": 0.12, "quadrupole_splitting_mm_per_s": -0.75, "Vzz_1e21_V_per_m2": -4.81, "asymmetry": 0.17, "Vzz_axis": "at 89° to its shortest bond (to Ir)", "contact_hyperfine_field_T": null}, "Ir2": {"isomer_shift_mm_per_s": 0.14, "quadrupole_splitting_mm_per_s": 0.42, "Vzz_1e21_V_per_m2": 2.45, "asymmetry": 0.82, "Vzz_axis": "along b (towards a neighbouring Ir)", "contact_hyperfine_field_T": null}, "Ir3": {"isomer_shift_mm_per_s": 0.18, "quadrupole_splitting_mm_per_s": -0.33, "Vzz_1e21_V_per_m2": -1.96, "asymmetry": 0.76, "Vzz_axis": "at 83° to its shortest bond (to Ir)", "contact_hyperfine_field_T": null}, "Ir4": {"isomer_shift_mm_per_s": 0.17, "quadrupole_splitting_mm_per_s": 0.65, "Vzz_1e21_V_per_m2": 3.87, "asymmetry": 0.77, "Vzz_axis": "at 25° to its shortest bond (to Ir)", "contact_hyperfine_field_T": null}, "Ir5": {"isomer_shift_mm_per_s": 0.26, "quadrupole_splitting_mm_per_s": -0.31, "Vzz_1e21_V_per_m2": -1.99, "asymmetry": 0.05, "Vzz_axis": "at 54° to its shortest bond (to Fe)", "contact_hyperfine_field_T": null}}, "mean_isomer_shift_mm_per_s": 0.17}, "structure": {"cell": {"a": 9.837, "b": 2.72, "c": 6.476, "beta": 104.68}, "sites": [["Fe", "2a", 0, 0, 0], ["Ir", "2a", 0.0553, 0, 0.6143], ["Ir", "2a", 0.3342, 0, 0.6754], ["Ir", "2a", 0.3894, 0, 0.2767], ["Ir", "2a", 0.6658, 0, 0.3317], ["Ir", "2a", 0.7234, 0, 0.9509]], "relaxed_in": "r²SCAN", "starting_structure": "a calculated one from the Alexandria database"}, "ground_state": {"method": "r²SCAN", "program": "dft", "energy_above_hull_meV_per_atom": 54, "magnetic_order": "antiferromagnetic"}, "notes_on_the_results": {"notes": ["The parameters are for atoms at rest. Velocities are for the γ ray of 73 keV. The splitting has the sign of eQVzz, for the ground level's tabulated quadrupole moment Q of +751 mb (Stone, IAEA, INDC(NDS)-0833, 2021). A site's number counts its element's sites in the structure's order.", "At Ir1 the calculation gives a contact hyperfine field of size 6.1 T.", "At Ir2 the calculation gives a contact hyperfine field of size 18.9 T.", "At Ir3, a coarser mesh of k-points changes the quadrupole splitting by 0.02 mm/s.", "At Ir3 the calculation gives a contact hyperfine field of size 32.0 T.", "At Ir4 the calculation gives a contact hyperfine field of size 12.9 T.", "At Ir5 the calculation gives a contact hyperfine field of size 24.0 T.", "By Löwdin's projections in the DFT code, Ir1's d orbitals hold 7.89 electrons, and dxy + dx²−y² − (dxz + dyz)/2 − dz² is −0.12, with z along the axis of Vzz; Ir2's d orbitals hold 7.92 electrons, and dxy + dx²−y² − (dxz + dyz)/2 − dz² is +0.07, with z along the axis of Vzz; Ir4's d orbitals hold 7.90 electrons, and dxy + dx²−y² − (dxz + dyz)/2 − dz² is −0.01, with z along the axis of Vzz. These counts move charge from anions to cations, so they compare only between sites with like neighbours, and to about 0.03 electron. A positive imbalance makes Vzz more positive, but uneven p orbitals, which aren't counted, often outweigh it.", "The isomer shift is against Ir metal, from the density at the nucleus by a straight line that is fitted to the measured shifts of 7 sites. So few sites make the known error itself unsure, and five of them are complex ions, which we calculated in salts of our own choice.", "The remaining notes are on the crystal's structure and ground state.", "Another structure of this formula, one from Alexandria in space group Cmmm, lies 32 meV per atom below the crystal."]}, "run_times": {"this_property": ["r²SCAN single point with electric field gradients (12 atoms, 1,120 k-points, spin-polarised): 1.7 min on 16 vCPUs (Intel Xeon).", "r²SCAN single point with electric field gradients on a coarser k-mesh as a check (12 atoms, 540 k-points, spin-polarised): 45 s on 16 vCPUs (Intel Xeon).", "r²SCAN single point (12 atoms, 576 k-points, spin-polarised): 71 s on 16 vCPUs (AMD EPYC).", "Together these used 58 vCPU-minutes."]}}